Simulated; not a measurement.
{"formula": "Co6NiP4", "space_group": "P-6m2", "property": "Bader charges", "method": {"name": "r²SCAN, with Bader's analysis of the density", "program": "our DFT code", "known_error": "In our tests on over 100 crystals, our DFT code's and VASP's mean charges of an element differed by 0.01 e in the median, and by about 0.3 e at most, in perchlorates, where our DFT code's match a calculation with all the electrons."}, "notes": ["Sites are numbered by element in the order of the structure's list, and are given only where an element's atoms differ by 0.05 e or more.", "A Bader charge is not an oxidation state: in a salt it's usually smaller, and in an alloy it also counts how the atoms share the space.", "Our own script averages the atoms' charges, and gives any maximum of the density on a bond between two like atoms of a non-metal or metalloid to those atoms.", "Electrons between the atoms, as in an electride, count as an atom's unless the density has a maximum there.", "The remaining notes are on the crystal's structure and ground state.", "r²SCAN puts the magnetic metals Cr, Fe and Co too low in energy beside many of their compounds, so one that has been made can seem unstable, most of all where that element is among its competing phases.", "r²SCAN can give a metal moments that are too large, or that the real one lacks, and can choose the wrong order."], "caution": "The crystal's structure or ground state is in some doubt; see the notes after the results.", "values": {"mean_charges_e": {"Co": 0.2, "Ni": 0.38, "P": -0.39}, "charges_of_unlike_sites_e": {"Co1": 0.27, "Co2": 0.12, "P1": -0.51, "P2": -0.35}, "mean_basin_volumes_Å3": {"Co": 9.5, "Ni": 10.8, "P": 12.5}}, "structure": {"cell": {"a": 6.524, "c": 3.205}, "sites": [["Co", "3j", 0.5367, 0.4633, 0], ["Co", "3k", 0.197, 0.803, 0.5], ["Ni", "1a", 0, 0, 0], ["P", "1c", "1/3", "2/3", 0], ["P", "3k", 0.8223, 0.1777, 0.5]], "relaxed_in": "r²SCAN", "starting_structure": "a calculated one from the Alexandria database"}, "ground_state": {"method": "r²SCAN", "program": "our DFT code", "energy_above_hull_meV_per_atom": 44, "magnetic_order": "antiferromagnetic", "kind_of_order_is_decided_in_this_method": false}, "notes_on_the_results": {"notes": ["The remaining notes are on the crystal's structure and ground state.", "The magnetic order is undecided, since the lowest states are too close to rank with confidence."]}, "run_times": {"this_property": ["Our DFT code, r²SCAN single point with Bader charges (22 atoms, 512 k-points, spin-polarised): 2.5 min on 16 vCPUs (AMD EPYC)."]}}